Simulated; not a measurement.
{"formula": "Ni5Rh5Ir2", "space_group": "C2/m", "property": "orbital make-up of the electronic states", "method": {"name": "r²SCAN, with Löwdin's projections of the states", "program": "our DFT code", "known_error": "In our tests on 61 crystals, our DFT code and VASP agreed within 0.05 eV on a centre and 1 point on a share nine times in ten, but another choice of orbitals often changes a share by 10 to 60% of itself, and typically moves a centre by 0.1 eV, or by 0.3 for an early metal's d and 0.7 for a metal's p."}, "notes": ["Our DFT code projects the states on free atoms' orbitals, made orthogonal by Löwdin's method, and our own script averages over energy, so counts and shares are approximate.", "A shell's centre is the mean energy of the middle 80% of its filled states, over all its element's atoms, and its marks are the means around their 10% and 90% points. Its count includes its share of the bonds, so a formally empty shell has one too.", "Energies are from the Fermi level, and states are counted down to −12 eV. A shell may have gaps between its marks, so its centre is a mean and needn't be a level. Weight in a distant band can pull a mark far out, and the centre too.", "Densities of states are of both spins, and are converged to about 5%, except beside narrow peaks and in dips. Those at the Fermi level are averaged over about 0.1 eV, so beside a steep edge they take in its tail.", "The rest of the states lies in shells that aren't named, such as most elements' outer s, or in no orbital, as between the atoms. Most metals' empty p shells aren't projected on, so their neighbours' counts and shares take in part of that weight.", "These states are calculated without spin–orbit coupling, which would split Ir 5d.", "The remaining notes are on the crystal's structure and ground state.", "r²SCAN can give a metal moments that are too large, or that the real one lacks, and can choose the wrong order."], "structure": {"cell": {"a": 11.219, "b": 3.654, "c": 8.32, "beta": 117.37}, "sites": [["Ni", "2a", 0, 0, 0], ["Ni", "4i", 0.0793, 0, 0.7469], ["Ni", "4i", 0.1662, 0, 0.4996], ["Rh", "2d", 0, 0.5, 0.5], ["Rh", "4i", 0.2489, 0, 0.2542], ["Rh", "4i", 0.3358, 0, 0.0049], ["Ir", "4i", 0.4167, 0, 0.7471]], "relaxed_in": "r²SCAN", "starting_structure": "a calculated one from the Alexandria database"}, "values": {"filled_shells": {"Ni 3d": {"electrons_per_atom": 8.7, "centre_eV": -2.11, "lower_mark_eV": -4.3, "upper_mark_eV": -0.6}, "Rh 4d": {"electrons_per_atom": 8.2, "centre_eV": -3.21, "lower_mark_eV": -5.6, "upper_mark_eV": -0.7}, "Ir 5d": {"electrons_per_atom": 7.9, "centre_eV": -3.6, "lower_mark_eV": -5.8, "upper_mark_eV": -0.7}}, "states_at_the_fermi_level_per_eV_per_atom": 1.31, "mean_states_per_eV_per_atom_in_ranges_from_the_fermi_level": {"−1.5 to 0 eV": 1.56, "−0.3 to 0 eV": 1.34, "0 to 0.3 eV": 1.26, "0 to 1.5 eV": 0.88}, "shares_at_the_fermi_level_percent": {"Rh 4d": 41, "Ni 3d": 38, "Ir 5d": 17, "the rest": 4}, "states_at_the_fermi_level_per_eV_per_atom_of_its_element": {"Ni 3d": 1.2, "Rh 4d": 1.27, "Ir 5d": 1.32}}, "ground_state": {"method": "r²SCAN", "program": "our DFT code", "energy_above_hull_meV_per_atom": 47, "magnetic_order": "ferromagnetic"}, "notes_on_the_results": {"notes": ["Within 1.5 eV of the Fermi level the density of states, per eV and atom and averaged over about 0.1 eV, is highest (1.81) at the lower end of that range. Within 1.5 eV of the Fermi level it is lowest (0.28) at the upper end of that range."]}, "run_times": {"this_property": ["Our DFT code, r²SCAN single point with density of states (12 atoms, 11×11×11 k-mesh, 20×20×20 k-mesh for the density of states, spin-polarised): 11 min on 16 vCPUs (Intel Xeon)."]}}